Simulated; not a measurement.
{"molecule": "MgCl(OiPr)", "what": "The cross section and rate for the ionisation of chloro(isopropoxo)magnesium by electrons, with its polarisability, in the gas", "formula": "C3H7ClMgO", "ligands": {"OiPr": "isopropoxo"}, "about": "Each species is calculated as one molecule in vacuum, in its lowest form found. Molecules are chosen to fill series, and some have never been made.", "series": ["The ions of MCl(OiPr), in the gas", "The ions of Mg(OiPr)X, in the gas", "The ions of MgClX, in the gas", "The ions of MgCl₂₋ₙ(OiPr)ₙ, in the gas"], "method": {"structure": "The lowest form found of the neutral, a singlet, from starts that the learned potential OrbMol-v2 proposed. It was relaxed in ωB97X-D3(BJ), in PySCF.", "cross_section": "The binary-encounter-Bethe (BEB) model of Kim and Rudd (Phys. Rev. A 50, 3954), a formula with no fitted constant, on the binding and kinetic energies of Hartree–Fock orbitals from PySCF 2.15.1. Those are in def2-TZVP. The level with the largest share (98%) of the orbital that ωB97X-D3(BJ)'s ion lacks is moved to ωB97M-V's vertical ionisation energy, as is any that lies above that, and the others keep Hartree–Fock's energies, which are often too deep. The rates depend strongly on those levels, so they're rougher than the peak. It's the total over all the ions that a collision gives, but leaves out excitation followed by autoionisation. Orbitals of like energies are listed together. Atoms beyond Ne have that basis uncontracted, and SBKJC core potentials, after Huo and Kim (Chem. Phys. Lett. 319, 576). Ionisation from those cores is left out.", "on_G₀W₀'s_levels": "The same sum, on ωB97X-D3(BJ)'s orbitals in that basis, with their binding energies from PySCF's G₀W₀ (density-fitted, by analytic continuation), and with no level moved. Each estimates a band of the photoelectron spectrum, without spin–orbit coupling, though beyond about 20 eV a real band often breaks up into satellites. Levels that DFT puts deeper than 40 eV only keep DFT's energies, and are marked so. A level's make-up is Löwdin's, in the free atoms' orbitals.", "dipole_and_polarisability": "ωB97M-V without its VV10 term, in PySCF, with all electrons in x2c-TZVPPall and diffuse functions. The polarisability is the electronic part alone, from the dipole in small static fields."}, "checks_against_measurements": ["On 13 measured peak cross sections of main-group molecules (etchants, CO2 and halides of Si, Ga, Ge and Sn), BEB on Hartree–Fock's levels is off by a mean of 1.54 Å² (20.6%), and it misses the limits that were set beforehand (20% in values, 50% in their differences, and 85% of those with the right sign). Its mean signed error is -9.8%, and its largest is 3.71 Å². Its differences between related molecules are 38% off, and 10 of the 11 that are clearly not zero have the right sign. On those 13, BEB on G₀W₀'s levels is off by 22.7%, and misses the limits too. On 7 more (alcohols, oxides of nitrogen and C2H2), which are too few to judge, the two are off by 12.5% and 20.6%, or 16.1% and 19.5% with a rough value for SiMe4.", "The rates, and the cross sections away from the peak, aren't checked.", "On 240 measured photoelectron bands up to 20 eV, of 50 small closed-shell molecules with no metal (matched in order), G₀W₀ is off by a mean of 0.24 eV (1.6%) and at most 1.0 eV, which passes the limit of 3% that was set beforehand. On 58 measured first bands of closed shells, many with heavy atoms, G₀W₀ is off by a mean of 0.15 eV (1.3%) and at most 0.5 eV, which passes the limit of 3% that was set beforehand. Radicals' aren't checked.", "On 16 measured polarisabilities (of hydrides, halides, three metallocenes and OsO4), ωB97M-V is off by a mean of 0.31 Å³ (3.6%), which passes the limit of 6% that was set beforehand, as do its trends. It had no case like this one, so this counts as unchecked."], "vertical_ionisation_energy_eV": {"ωB97M-V": 9.64, "PBE0-D3(BJ)": 9.43, "r²SCAN-D4": 9.21, "B2GP-PLYP-D3(BJ)": 9.78, "CCSD(T)": 9.84}, "Hartree–Fock_orbitals_[binding_eV,kinetic_eV,electrons]": [[11.1, 50.0, 4, "moved to the ionisation energy"], [12.0, 21.7, 4], [13.1, 22.3, 2], [13.6, 34.4, 4], [14.3, 36.3, 2], [14.4, 26.9, 2], [15.9, 34.1, 2], [16.4, 33.7, 2], [17.4, 32.9, 2], [21.2, 39.7, 2], [25.2, 35.0, 2], [27.7, 40.7, 2], [28.3, 14.4, 2], [35.1, 67.9, 2], [305.5, 436.0, 6], [557.8, 794.4, 2]], "BEB_cross_section_Å²": {"10 eV": 0.0755, "12 eV": 0.522, "15 eV": 2.16, "20 eV": 5.71, "30 eV": 10.6, "50 eV": 14.7, "70 eV": 15.5, "100 eV": 15.0, "200 eV": 11.8, "500 eV": 6.91, "1000 eV": 4.17}, "its_peak": {"eV": 73, "Å²": 15.5}, "BEB_rate_coefficient_for_Maxwellian_electrons_m³_per_s": {"kT = 2 eV": {"value": 3.6e-16, "with_the_methods'_highest_and_lowest_ionisation_energies": [3.3e-16, 4.3e-16]}, "kT = 3 eV": {"value": 3e-15, "with_the_methods'_highest_and_lowest_ionisation_energies": [2.9e-15, 3.4e-15]}, "kT = 5 eV": {"value": 2e-14, "with_the_methods'_highest_and_lowest_ionisation_energies": [2e-14, 2.1e-14]}, "kT = 10 eV": {"value": 1.1e-13, "with_the_methods'_highest_and_lowest_ionisation_energies": [1.1e-13, 1.1e-13]}}, "on_G₀W₀'s_levels": {"G₀W₀_levels_[binding_eV,kinetic_eV,electrons,make-up]": [[10.0, 53.2, 4, "68% O 2p"], [11.6, 21.8, 4, "99% Cl 3p"], [12.6, 23.4, 2, "86% Cl 3p"], [12.8, 33.9, 4, "51% C 2p, 32% H 1s"], [13.5, 36.6, 2, "45% C 2p, 25% H 1s"], [13.8, 27.5, 2, "59% C 2p, 38% H 1s"], [14.7, 32.9, 2, "62% C 2p"], [15.3, 33.5, 2, "57% C 2p"], [16.1, 33.2, 2, "50% C 2p, 23% O 2p"], [19.1, 40.9, 2, "26% H 1s, 25% C 2s"], [22.4, 35.9, 2, "48% C 2s, 33% H 1s"], [24.1, 14.5, 2, "95% Cl 3s"], [24.2, 42.6, 2, "49% C 2s, 22% H 1s"], [29.7, 67.4, 2, "62% O 2s"], [279.6, 435.5, 6, "99% C 1s", "DFT's"], [521.6, 793.8, 2, "100% O 1s", "DFT's"]], "BEB_cross_section_Å²": {"10 eV": 0.00311, "12 eV": 0.482, "15 eV": 2.45, "20 eV": 6.38, "30 eV": 11.7, "50 eV": 16.0, "70 eV": 16.7, "100 eV": 16.1, "200 eV": 12.7, "500 eV": 7.35, "1000 eV": 4.43}, "its_peak": {"eV": 71, "Å²": 16.7}, "BEB_rate_coefficient_for_Maxwellian_electrons_m³_per_s": {"kT = 2 eV": 3.6e-16, "kT = 3 eV": 3.2e-15, "kT = 5 eV": 2.2e-14, "kT = 10 eV": 1.2e-13}, "agreement": "Its first level, at 9.98 eV, is 3% above ωB97M-V's vertical ionisation energy. Its peak is 8% above that on Hartree–Fock's levels, and its rate at kT = 3 eV is 8% above theirs."}, "in_ωB97M-V": {"dipole_moment_D": 1.8, "mean_polarisability_Å³": 11.6}, "atoms_in_ωB97X-D3(BJ)_Å": "Mg 0.000 0.000 0.000; Cl -0.267 1.496 -1.559; C 1.311 -3.296 1.642; C 0.331 -2.250 2.172; C -1.043 -2.857 2.451; O 0.220 -1.188 1.272; H 1.449 -4.120 2.361; H 2.294 -2.838 1.449; H 0.936 -3.722 0.696; H 0.733 -1.859 3.129; H -0.981 -3.667 3.197; H -1.732 -2.088 2.833; H -1.469 -3.274 1.523", "run_times": ["ωB97X-D3(BJ) relaxations of a neutral species, with its vibrations, and its single points in four functionals and with spin–orbit coupling, and its ions at that structure, its Hartree–Fock orbitals and its dipole in small fields, in PySCF (13 atoms): 375 s on 8 vCPUs (AMD EPYC).", "ωB97X-D3(BJ) single points of a neutral and its cation, with the neutral's Hartree–Fock orbitals and G0W0 levels, in PySCF (13 atoms): 72 s on 4 vCPUs (Intel Xeon)."]}